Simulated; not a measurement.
{"material": "amorphous Mg₀.₆Hf₀.₄O₁.₄ on InGaAs₂", "family": "amorphous insulators on silicon, germanium and other cubic channels", "design": {"channel": "InGaAs2", "host": "Mg", "guest": "Hf", "share": 0.4, "nitrogen": 0}, "what": "one periodic stack of amorphous Mg₀.₆Hf₀.₄O₁.₄ and InGaAs₂(001), with two interfaces", "formula": "Ga24Hf26In24Mg39As40O103", "method": "A stack is periodic, with two abrupt interfaces on InGaAs₂(001), and has no native oxide, interlayer, hydrogen or fixed charge. Both of the channel's faces end in Ga and In. The insulator has just enough extra anions to take the electrons of the faces' cut bonds. The channel is an unstrained, ordered cell of eight atoms, and not a random alloy. The insulator was melted and quenched between the faces by the learned potential PET-MAD, with every mass set to 25 u, under restraints that keep the channel whole, its back bonds free of anions, the anions apart and the film unpolarised. Then r²SCAN relaxed it for up to about eight steps at one k-point, with the channel's inner planes held, and lined up the two sides by the potentials at their atoms. The insulator's edges are medians over 6 cells of the glass alone, which PET-MAD quenched and r²SCAN relaxed. They are from PBE0 with 1/ε∞ of exact exchange, in one snapshot of PET-MAD's zero-point and 300 K vibrations. The channel's edges are HSE06's at r²SCAN's lattice, with the valence edge raised as spin–orbit coupling raises r²SCAN's. The code is our DFT code, but for the channel's lattice and spin–orbit shift and the glass's ε∞, which are VASP's.", "check_against_measurements": {"summary": "This method failed its check, against internal photoemission from one group on 12 channels and photoemission from seven groups on silicon. Between channels, a change in the insulator's conduction edge over the channel's valence edge was 0.68 eV off (root mean square), where 0.5 was allowed and predicting no change gives 0.70. A change of insulator was 0.69 eV off for electrons, against 0.64, and 0.87 for holes, against 0.92. Without silica, both were about twice as far off as predicting no change. Against internal photoemission, the conduction edges of insulators other than silica lay 0.5 eV too low on silicon, on average, and 0.5 eV too high on germanium. Barriers for holes were 0.7 eV too high on average, and Al₂O₃'s and HfO₂'s on silicon 0.9 to 2.3 eV too high. Nine of the alloy channels weren't compared, SiGe among them. The channel's gap, which the barrier for electrons subtracts, is unchecked, as are the density, the permittivity and the bonds.", "properties": {}}, "caveats": ["The potential feels no long-range field, and it sets where the ions near the interface end up, and so the interface's dipole. Melting eight pairs again in r²SCAN moved their mean barriers by up to 0.7 eV, and the standard errors leave that out.", "A stack has a gap if r²SCAN gives it over 0.3 eV at its one k-point. The others are averaged in, and the mean is unsound if they are the majority.", "By our own rule, a cell is partly crystallised if its cations' strongest Bragg peak is over half a perfect crystal's. Glassy ones have 0.15 to 0.4 of it, and some lie between.", "The hybrid's gaps of these glasses can miss those of real films by about 2 eV either way. Silica's is 9.9 eV against a measured 8.9 (Afanas'ev and Stesmans, 2000)."], "this_stack": {"electron_barrier_ev": 2.809, "hole_barrier_ev": 2.884, "r2scan_gap_at_one_k_point_ev": 1.314}, "mean_of_all_stacks": {"electron_barrier_ev": 2.849, "hole_barrier_ev": 2.843, "percent_with_a_gap": 100.0}, "partly_crystallised": false, "strongest_bragg_peak_of_the_cations": 0.16, "mean_atom_of_the_channel_faces": {"bonds_to_insulator_anions": 2.062, "bonds_to_insulator_cations": 0.25, "bonds_along_the_face": 0.0, "share_with_under_four_bonds": 0.125}, "largest_force_left_ev_angstrom": 0.238, "quench_ps": 14.1, "structure_from_learned_potential": {"lattice_angstrom": [[11.782, 0.0, 0.0], [0.0, 11.782, 0.0], [0.0, 0.0, 31.888]], "sites_fractional": [["Ga", 0.9668, 0.044, 0.4734], ["In", 0.2772, 0.2582, 0.4568], ["Ga", 0.0431, 0.5105, 0.4616], ["In", 0.2383, 0.7386, 0.458], ["Ga", 0.5006, 0.024, 0.4804], ["In", 0.7031, 0.2201, 0.4556], ["Ga", 0.4738, 0.5022, 0.4585], ["In", 0.7918, 0.7841, 0.4642], ["As", 0.1185, 0.3658, 0.4135], ["As", 0.4018, 0.1213, 0.4146], ["As", 0.1095, 0.8913, 0.4218], ["As", 0.388, 0.6384, 0.4107], ["As", 0.6101, 0.3871, 0.4166], ["As", 0.8762, 0.135, 0.4143], ["As", 0.6165, 0.8789, 0.4234], ["As", 0.9048, 0.6317, 0.4207], ["Ga", 0.0012, 0.2537, 0.3676], ["In", 0.2518, 0.9985, 0.3717], ["Ga", 0.009, 0.7603, 0.3712], ["In", 0.251, 0.5011, 0.3693], ["Ga", 0.5007, 0.2523, 0.3679], ["In", 0.7434, 0.9926, 0.3703], ["Ga", 0.511, 0.7602, 0.3696], ["In", 0.7606, 0.5095, 0.3721], ["As", 0.1151, 0.125, 0.3233], ["As", 0.385, 0.375, 0.3233], ["As", 0.1151, 0.625, 0.3233], ["As", 0.385, 0.875, 0.3233], ["As", 0.6151, 0.125, 0.3233], ["As", 0.885, 0.375, 0.3233], ["As", 0.6151, 0.625, 0.3233], ["As", 0.885, 0.875, 0.3233], ["Ga", 0.0, 0.0, 0.2771], ["In", 0.25, 0.25, 0.2771], ["Ga", 0.0, 0.5, 0.2771], ["In", 0.25, 0.75, 0.2771], ["Ga", 0.5, 0.0, 0.2771], ["In", 0.75, 0.25, 0.2771], ["Ga", 0.5, 0.5, 0.2771], ["In", 0.75, 0.75, 0.2771], ["As", 0.1151, 0.375, 0.2309], ["As", 0.385, 0.125, 0.2309], ["As", 0.1151, 0.875, 0.2309], ["As", 0.385, 0.625, 0.2309], ["As", 0.6151, 0.375, 0.2309], ["As", 0.885, 0.125, 0.2309], ["As", 0.6151, 0.875, 0.2309], ["As", 0.885, 0.625, 0.2309], ["Ga", 0.0, 0.25, 0.1847], ["In", 0.25, 0.0, 0.1847], ["Ga", 0.0, 0.75, 0.1847], ["In", 0.25, 0.5, 0.1847], ["Ga", 0.5, 0.25, 0.1847], ["In", 0.75, 0.0, 0.1847], ["Ga", 0.5, 0.75, 0.1847], ["In", 0.75, 0.5, 0.1847], ["As", 0.1151, 0.125, 0.1385], ["As", 0.385, 0.375, 0.1385], ["As", 0.1151, 0.625, 0.1385], ["As", 0.385, 0.875, 0.1385], ["As", 0.6151, 0.125, 0.1385], ["As", 0.885, 0.375, 0.1385], ["As", 0.6151, 0.625, 0.1385], ["As", 0.885, 0.875, 0.1385], ["Ga", 0.0015, 0.9977, 0.0936], ["In", 0.254, 0.2475, 0.0929], ["Ga", 0.0013, 0.4999, 0.0937], ["In", 0.2509, 0.7455, 0.0908], ["Ga", 0.503, 0.9997, 0.0943], ["In", 0.7442, 0.2553, 0.091], ["Ga", 0.501, 0.5071, 0.0903], ["In", 0.7519, 0.7445, 0.0914], ["As", 0.1282, 0.3868, 0.0481], ["As", 0.3903, 0.1193, 0.0477], ["As", 0.1056, 0.8667, 0.046], ["As", 0.3954, 0.6399, 0.0408], ["As", 0.6154, 0.3831, 0.0416], ["As", 0.8897, 0.1282, 0.048], ["As", 0.6274, 0.8892, 0.0488], ["As", 0.8786, 0.6048, 0.0459], ["Ga", 0.0318, 0.2384, 0.0099], ["In", 0.2384, 0.0062, 0.0068], ["Ga", 0.9717, 0.7494, 0.0028], ["In", 0.2841, 0.4823, 0.9999], ["Ga", 0.4893, 0.2544, 0.0014], ["In", 0.7857, 0.9832, 0.0], ["Ga", 0.5169, 0.7898, 0.9957], ["In", 0.7691, 0.4757, 0.988], ["Mg", 0.8515, 0.9942, 0.6352], ["O", 0.4001, 0.6362, 0.8695], ["Hf", 0.3224, 0.9003, 0.6519], ["O", 0.9354, 0.1662, 0.7825], ["Mg", 0.1452, 0.8502, 0.7226], ["O", 0.021, 0.5794, 0.6329], ["O", 0.9817, 0.4556, 0.5109], ["Mg", 0.7829, 0.3653, 0.5641], ["Mg", 0.7957, 0.4625, 0.8889], ["O", 0.9833, 0.4679, 0.8905], ["O", 0.1951, 0.7513, 0.6318], ["O", 0.9744, 0.2974, 0.9596], ["Hf", 0.8463, 0.1135, 0.7282], ["Mg", 0.6796, 0.9929, 0.7926], ["O", 0.3773, 0.342, 0.9751], ["O", 0.5729, 0.2429, 0.6834], ["O", 0.437, 0.4026, 0.7245], ["Hf", 0.4982, 0.3961, 0.6664], ["Hf", 0.5666, 0.6649, 0.6479], ["Mg", 0.916, 0.8551, 0.5503], ["Mg", 0.693, 0.936, 0.5359], ["O", 0.3818, 0.7337, 0.9395], ["O", 0.1134, 0.2689, 0.8184], ["Mg", 0.3445, 0.5366, 0.7466], ["Hf", 0.9592, 0.9256, 0.7867], ["Hf", 0.9756, 0.2833, 0.6431], ["O", 0.8212, 0.518, 0.5785], ["O", 0.7517, 0.7784, 0.5273], ["Hf", 0.4833, 0.1366, 0.8405], ["O", 0.3099, 0.799, 0.5132], ["O", 0.4717, 0.2547, 0.8839], ["Hf", 0.9956, 0.5491, 0.5677], ["Hf", 0.3387, 0.3568, 0.9097], ["O", 0.4528, 0.5312, 0.6292], ["Hf", 0.5172, 0.631, 0.9156], ["O", 0.8986, 0.3807, 0.7909], ["Mg", 0.5851, 0.0717, 0.6916], ["O", 0.5713, 0.1968, 0.9585], ["Hf", 0.0134, 0.7646, 0.6332], ["Mg", 0.0883, 0.3847, 0.9246], ["O", 0.6063, 0.5324, 0.6888], ["Hf", 0.1633, 0.7056, 0.8181], ["O", 0.2995, 0.6423, 0.7934], ["O", 0.4238, 0.7593, 0.6468], ["O", 0.9546, 0.3268, 0.5825], ["O", 0.5669, 0.9866, 0.7441], ["O", 0.2252, 0.4062, 0.761], ["O", 0.1204, 0.3649, 0.6581], ["Mg", 0.5843, 0.0467, 0.9347], ["O", 0.4811, 0.0092, 0.8845], ["Mg", 0.1344, 0.0398, 0.6059], ["O", 0.1312, 0.1359, 0.9896], ["Mg", 0.001, 0.1568, 0.8426], ["Mg", 0.7786, 0.7503, 0.6897], ["Mg", 0.143, 0.1166, 0.9295], ["O", 0.6382, 0.7062, 0.8828], ["Hf", 0.2101, 0.7773, 0.5646], ["Mg", 0.4632, 0.7297, 0.5355], ["O", 0.1945, 0.2095, 0.7385], ["O", 0.7557, 0.0917, 0.6726], ["Mg", 0.8309, 0.434, 0.731], ["O", 0.3627, 0.406, 0.4755], ["Mg", 0.1175, 0.0927, 0.7054], ["O", 0.8133, 0.5801, 0.9369], ["Mg", 0.2699, 0.3402, 0.7048], ["O", 0.6291, 0.3702, 0.5351], ["O", 0.0413, 0.6771, 0.9592], ["Hf", 0.7609, 0.2803, 0.8116], ["O", 0.6374, 0.1072, 0.5001], ["O", 0.8994, 0.9151, 0.4918], ["Mg", 0.95, 0.6515, 0.7541], ["Mg", 0.5654, 0.2968, 0.7465], ["O", 0.6838, 0.4147, 0.7626], ["O", 0.3154, 0.8611, 0.7157], ["O", 0.3768, 0.0942, 0.5069], ["Hf", 0.0976, 0.5373, 0.6862], ["O", 0.2118, 0.3035, 0.516], ["O", 0.0598, 0.5944, 0.7944], ["O", 0.6437, 0.7146, 0.7942], ["O", 0.8312, 0.3606, 0.6659], ["O", 0.6736, 0.3732, 0.854], ["O", 0.7677, 0.9156, 0.8385], ["O", 0.0303, 0.9769, 0.7327], ["O", 0.436, 0.8519, 0.7943], ["Mg", 0.2328, 0.3449, 0.6101], ["Hf", 0.2758, 0.4865, 0.5275], ["O", 0.7237, 0.2056, 0.7523], ["Mg", 0.6026, 0.3198, 0.916], ["Mg", 0.9718, 0.4912, 0.8287], ["O", 0.9871, 0.1004, 0.9088], ["O", 0.615, 0.7795, 0.6957], ["Hf", 0.9655, 0.6406, 0.9059], ["O", 0.6063, 0.684, 0.968], ["Hf", 0.5307, 0.4783, 0.5677], ["Mg", 0.7634, 0.4991, 0.639], ["O", 0.7484, 0.2115, 0.5845], ["O", 0.7576, 0.3514, 0.9365], ["O", 0.2634, 0.5426, 0.6877], ["Hf", 0.8595, 0.204, 0.9253], ["Mg", 0.6061, 0.2058, 0.5526], ["O", 0.2353, 0.1772, 0.5969], ["Mg", 0.5051, 0.4032, 0.8384], ["O", 0.4706, 0.5669, 0.5128], ["O", 0.6485, 0.1356, 0.8254], ["Mg", 0.7491, 0.7372, 0.9393], ["O", 0.8114, 0.9706, 0.7562], ["O", 0.1434, 0.8514, 0.7867], ["O", 0.8937, 0.8513, 0.6629], ["O", 0.9142, 0.7164, 0.586], ["O", 0.985, 0.2074, 0.7046], ["Hf", 0.28, 0.2824, 0.8005], ["O", 0.3231, 0.1051, 0.8175], ["O", 0.5273, 0.9098, 0.5264], ["O", 0.2551, 0.9901, 0.9405], ["O", 0.7629, 0.0566, 0.9368], ["O", 0.3124, 0.6341, 0.5692], ["Hf", 0.6277, 0.5774, 0.752], ["O", 0.1847, 0.5703, 0.479], ["O", 0.001, 0.4477, 0.7251], ["O", 0.5794, 0.6509, 0.5799], ["O", 0.7365, 0.6639, 0.639], ["O", 0.4702, 0.6655, 0.7434], ["O", 0.9996, 0.9914, 0.8399], ["O", 0.5184, 0.5302, 0.801], ["Mg", 0.3369, 0.2185, 0.5476], ["Mg", 0.7526, 0.6745, 0.5759], ["Mg", 0.2909, 0.9375, 0.8113], ["O", 0.8459, 0.8271, 0.9806], ["O", 0.0863, 0.6789, 0.5434], ["O", 0.5032, 0.9129, 0.9586], ["O", 0.3827, 0.3887, 0.5657], ["Hf", 0.4574, 0.6867, 0.8135], ["Hf", 0.4802, 0.8418, 0.7326], ["Mg", 0.4138, 0.0016, 0.557], ["Mg", 0.259, 0.6483, 0.9082], ["O", 0.8154, 0.9761, 0.5755], ["O", 0.2372, 0.4913, 0.9338], ["Mg", 0.706, 0.2467, 0.6436], ["O", 0.6294, 0.4001, 0.6187], ["O", 0.2006, 0.2644, 0.9114], ["O", 0.8589, 0.2389, 0.8641], ["O", 0.5066, 0.4622, 0.9122], ["O", 0.2858, 0.8406, 0.8623], ["O", 0.4652, 0.2708, 0.7966], ["Mg", 0.3842, 0.1568, 0.6314], ["O", 0.1184, 0.6694, 0.8771], ["O", 0.4419, 0.0182, 0.6613], ["Mg", 0.8852, 0.9548, 0.8842], ["O", 0.9837, 0.1464, 0.5167], ["O", 0.0543, 0.7019, 0.7049], ["Mg", 0.8858, 0.1286, 0.5674], ["O", 0.8702, 0.7842, 0.8948], ["O", 0.0618, 0.8859, 0.5865], ["O", 0.8005, 0.6081, 0.7302], ["O", 0.1519, 0.4575, 0.5714], ["Mg", 0.3155, 0.6283, 0.6341], ["Hf", 0.371, 0.8981, 0.9126], ["Mg", 0.0511, 0.3037, 0.5311], ["O", 0.178, 0.9887, 0.664], ["O", 0.3535, 0.3104, 0.6526], ["Hf", 0.0449, 0.2985, 0.76], ["O", 0.9037, 0.768, 0.7937], ["O", 0.8474, 0.5917, 0.8501], ["O", 0.2957, 0.9267, 0.5887], ["Hf", 0.7685, 0.745, 0.8374], ["O", 0.978, 0.1176, 0.6227], ["O", 0.3255, 0.3888, 0.8473], ["O", 0.4734, 0.1485, 0.5805]]}, "structure_after_r2scan": {"lattice_angstrom": [[11.782, 0.0, 0.0], [0.0, 11.782, 0.0], [0.0, 0.0, 31.888]], "sites_fractional": [["Ga", 0.9502, 0.041, 0.4739], ["In", 0.2696, 0.2675, 0.4534], ["Ga", 0.0295, 0.5059, 0.4617], ["In", 0.2295, 0.7324, 0.4567], ["Ga", 0.4884, 0.0223, 0.4796], ["In", 0.6864, 0.2307, 0.4635], ["Ga", 0.4677, 0.5032, 0.4583], ["In", 0.7778, 0.7778, 0.4628], ["As", 0.109, 0.3682, 0.4114], ["As", 0.3978, 0.1252, 0.4145], ["As", 0.1025, 0.8891, 0.4219], ["As", 0.3836, 0.6388, 0.4099], ["As", 0.6033, 0.387, 0.4166], ["As", 0.8621, 0.1447, 0.4171], ["As", 0.6085, 0.8785, 0.4222], ["As", 0.8979, 0.6311, 0.42], ["Ga", 0.9947, 0.2486, 0.3679], ["In", 0.2493, 0.9965, 0.3728], ["Ga", 0.0062, 0.7583, 0.3711], ["In", 0.2486, 0.4997, 0.3693], ["Ga", 0.5008, 0.2519, 0.3679], ["In", 0.7433, 0.9948, 0.3718], ["Ga", 0.5086, 0.7588, 0.369], ["In", 0.7572, 0.5059, 0.3724], ["As", 0.1151, 0.125, 0.3233], ["As", 0.385, 0.375, 0.3233], ["As", 0.1151, 0.625, 0.3233], ["As", 0.385, 0.875, 0.3233], ["As", 0.6151, 0.125, 0.3233], ["As", 0.885, 0.375, 0.3233], ["As", 0.6151, 0.625, 0.3233], ["As", 0.885, 0.875, 0.3233], ["Ga", 0.0, 0.0, 0.2771], ["In", 0.25, 0.25, 0.2771], ["Ga", 0.0, 0.5, 0.2771], ["In", 0.25, 0.75, 0.2771], ["Ga", 0.5, 0.0, 0.2771], ["In", 0.75, 0.25, 0.2771], ["Ga", 0.5, 0.5, 0.2771], ["In", 0.75, 0.75, 0.2771], ["As", 0.1151, 0.375, 0.2309], ["As", 0.385, 0.125, 0.2309], ["As", 0.1151, 0.875, 0.2309], ["As", 0.385, 0.625, 0.2309], ["As", 0.6151, 0.375, 0.2309], ["As", 0.885, 0.125, 0.2309], ["As", 0.6151, 0.875, 0.2309], ["As", 0.885, 0.625, 0.2309], ["Ga", 0.0, 0.25, 0.1847], ["In", 0.25, 0.0, 0.1847], ["Ga", 0.0, 0.75, 0.1847], ["In", 0.25, 0.5, 0.1847], ["Ga", 0.5, 0.25, 0.1847], ["In", 0.75, 0.0, 0.1847], ["Ga", 0.5, 0.75, 0.1847], ["In", 0.75, 0.5, 0.1847], ["As", 0.1151, 0.125, 0.1385], ["As", 0.385, 0.375, 0.1385], ["As", 0.1151, 0.625, 0.1385], ["As", 0.385, 0.875, 0.1385], ["As", 0.6151, 0.125, 0.1385], ["As", 0.885, 0.375, 0.1385], ["As", 0.6151, 0.625, 0.1385], ["As", 0.885, 0.875, 0.1385], ["Ga", 0.003, 0.9933, 0.0933], ["In", 0.2546, 0.2464, 0.0926], ["Ga", 0.0032, 0.4989, 0.0936], ["In", 0.2519, 0.7445, 0.0904], ["Ga", 0.5027, 0.9972, 0.0925], ["In", 0.7423, 0.2547, 0.092], ["Ga", 0.5049, 0.504, 0.0896], ["In", 0.7514, 0.7428, 0.0906], ["As", 0.1259, 0.3821, 0.0473], ["As", 0.3861, 0.116, 0.0457], ["As", 0.1029, 0.8606, 0.0445], ["As", 0.3956, 0.6345, 0.0409], ["As", 0.6195, 0.3767, 0.0399], ["As", 0.8789, 0.1168, 0.0503], ["As", 0.6176, 0.8769, 0.0452], ["As", 0.8732, 0.5942, 0.0464], ["Ga", 0.011, 0.2375, 0.0131], ["In", 0.2237, 0.0122, 0.0055], ["Ga", 0.9664, 0.7359, 0.0033], ["In", 0.2931, 0.4681, 0.0013], ["Ga", 0.4954, 0.2443, 0.9995], ["In", 0.7793, 0.9726, 0.9998], ["Ga", 0.4933, 0.7847, 0.991], ["In", 0.7908, 0.4411, 0.9866], ["Mg", 0.8336, 0.9797, 0.6337], ["O", 0.3417, 0.6396, 0.8607], ["Hf", 0.2966, 0.8893, 0.6512], ["O", 0.9333, 0.132, 0.7806], ["Mg", 0.1306, 0.8107, 0.7319], ["O", 0.0026, 0.5681, 0.6336], ["O", 0.9687, 0.4465, 0.51], ["Mg", 0.757, 0.3531, 0.5662], ["Mg", 0.7591, 0.4611, 0.8863], ["O", 0.9567, 0.4565, 0.8901], ["O", 0.1779, 0.7444, 0.6322], ["O", 0.9209, 0.3084, 0.9706], ["Hf", 0.8262, 0.0936, 0.7272], ["Mg", 0.6479, 0.9737, 0.7896], ["O", 0.3892, 0.3367, 0.9728], ["O", 0.557, 0.23, 0.682], ["O", 0.4232, 0.3945, 0.72], ["Hf", 0.4784, 0.3787, 0.662], ["Hf", 0.5513, 0.6554, 0.6475], ["Mg", 0.8988, 0.8459, 0.5485], ["Mg", 0.6784, 0.9311, 0.5332], ["O", 0.3384, 0.7434, 0.938], ["O", 0.0894, 0.2613, 0.8191], ["Mg", 0.3323, 0.5273, 0.745], ["Hf", 0.9498, 0.9197, 0.7898], ["Hf", 0.956, 0.2686, 0.6435], ["O", 0.7979, 0.5072, 0.5774], ["O", 0.7329, 0.7707, 0.5254], ["Hf", 0.4577, 0.1313, 0.8405], ["O", 0.3015, 0.7816, 0.5131], ["O", 0.4434, 0.2466, 0.8851], ["Hf", 0.9722, 0.5309, 0.5684], ["Hf", 0.3208, 0.366, 0.9091], ["O", 0.4368, 0.5206, 0.6279], ["Hf", 0.4547, 0.6283, 0.908], ["O", 0.8753, 0.3541, 0.7936], ["Mg", 0.5649, 0.0572, 0.6869], ["O", 0.5793, 0.1852, 0.9561], ["Hf", 0.9962, 0.7507, 0.6292], ["Mg", 0.032, 0.3403, 0.9209], ["O", 0.5984, 0.514, 0.6843], ["Hf", 0.1691, 0.6919, 0.8261], ["O", 0.2813, 0.6476, 0.7838], ["O", 0.4053, 0.749, 0.6527], ["O", 0.9336, 0.3232, 0.5833], ["O", 0.5501, 0.9717, 0.7384], ["O", 0.2177, 0.3982, 0.7601], ["O", 0.0989, 0.35, 0.6586], ["Mg", 0.5658, 0.0327, 0.9336], ["O", 0.4639, 0.0043, 0.8842], ["Mg", 0.1092, 0.0378, 0.6015], ["O", 0.1021, 0.1321, 0.9892], ["Mg", 0.9678, 0.1505, 0.8433], ["Mg", 0.7674, 0.7359, 0.6896], ["Mg", 0.1315, 0.1275, 0.9295], ["O", 0.5621, 0.6859, 0.8648], ["Hf", 0.1993, 0.7614, 0.5637], ["Mg", 0.4673, 0.7302, 0.5318], ["O", 0.1745, 0.1987, 0.7396], ["O", 0.7381, 0.0741, 0.6715], ["Mg", 0.8123, 0.4171, 0.7326], ["O", 0.3516, 0.4136, 0.4753], ["Mg", 0.1078, 0.0724, 0.7065], ["O", 0.7989, 0.567, 0.9396], ["Mg", 0.2509, 0.3312, 0.7038], ["O", 0.6113, 0.3533, 0.5316], ["O", 0.0308, 0.667, 0.9578], ["Hf", 0.7254, 0.2687, 0.8103], ["O", 0.6234, 0.1, 0.5019], ["O", 0.8843, 0.9092, 0.49], ["Mg", 0.9321, 0.6439, 0.7612], ["Mg", 0.5404, 0.2855, 0.744], ["O", 0.6606, 0.3997, 0.7627], ["O", 0.2845, 0.8584, 0.715], ["O", 0.3628, 0.0864, 0.5057], ["Hf", 0.0737, 0.5225, 0.6884], ["O", 0.1971, 0.3017, 0.5118], ["O", 0.0451, 0.5912, 0.8028], ["O", 0.6264, 0.6986, 0.7865], ["O", 0.8127, 0.3465, 0.6653], ["O", 0.6436, 0.3664, 0.8518], ["O", 0.703, 0.8945, 0.8409], ["O", 0.0275, 0.9493, 0.7332], ["O", 0.4213, 0.8426, 0.7882], ["Mg", 0.2103, 0.3347, 0.6109], ["Hf", 0.2486, 0.4799, 0.5282], ["O", 0.7147, 0.1968, 0.7498], ["Mg", 0.5751, 0.3168, 0.9132], ["Mg", 0.9557, 0.4713, 0.8281], ["O", 0.9837, 0.1765, 0.9073], ["O", 0.6049, 0.7727, 0.6921], ["Hf", 0.9364, 0.6297, 0.9024], ["O", 0.5704, 0.6911, 0.9542], ["Hf", 0.5148, 0.4724, 0.565], ["Mg", 0.7395, 0.4867, 0.6401], ["O", 0.7275, 0.1974, 0.585], ["O", 0.734, 0.344, 0.9303], ["O", 0.2392, 0.5265, 0.6858], ["Hf", 0.8213, 0.1963, 0.9237], ["Mg", 0.581, 0.1953, 0.5557], ["O", 0.2021, 0.1768, 0.5893], ["Mg", 0.4784, 0.4015, 0.8358], ["O", 0.4877, 0.5698, 0.5103], ["O", 0.6161, 0.124, 0.8192], ["Mg", 0.7333, 0.7192, 0.9474], ["O", 0.7966, 0.957, 0.7599], ["O", 0.1193, 0.8343, 0.7942], ["O", 0.8826, 0.8374, 0.6609], ["O", 0.8967, 0.7037, 0.5822], ["O", 0.9659, 0.1841, 0.703], ["Hf", 0.2575, 0.2759, 0.8], ["O", 0.3028, 0.0956, 0.8164], ["O", 0.5136, 0.9038, 0.5243], ["O", 0.2307, 0.9976, 0.939], ["O", 0.7571, 0.0326, 0.9332], ["O", 0.2946, 0.6161, 0.5702], ["Hf", 0.6071, 0.5609, 0.7476], ["O", 0.1702, 0.5679, 0.4775], ["O", 0.9823, 0.4246, 0.7276], ["O", 0.5614, 0.649, 0.5808], ["O", 0.7229, 0.6528, 0.6383], ["O", 0.4573, 0.6553, 0.7356], ["O", 0.948, 0.984, 0.8475], ["O", 0.4858, 0.5196, 0.7946], ["Mg", 0.3171, 0.2124, 0.5455], ["Mg", 0.7345, 0.6658, 0.5752], ["Mg", 0.2776, 0.9282, 0.8061], ["O", 0.8388, 0.8141, 0.9831], ["O", 0.0762, 0.6569, 0.5464], ["O", 0.4703, 0.9164, 0.9606], ["O", 0.3681, 0.385, 0.5623], ["Hf", 0.4438, 0.6806, 0.8098], ["Hf", 0.4596, 0.8303, 0.725], ["Mg", 0.3966, 0.9915, 0.5556], ["Mg", 0.1891, 0.6614, 0.9312], ["O", 0.7978, 0.9637, 0.574], ["O", 0.2661, 0.5144, 0.938], ["Mg", 0.6911, 0.2317, 0.6444], ["O", 0.6113, 0.3857, 0.6142], ["O", 0.1835, 0.2819, 0.9218], ["O", 0.808, 0.2036, 0.8625], ["O", 0.4832, 0.4622, 0.9032], ["O", 0.2635, 0.8511, 0.8599], ["O", 0.4403, 0.2666, 0.7959], ["Mg", 0.3379, 0.1322, 0.6309], ["O", 0.0925, 0.6676, 0.8823], ["O", 0.4265, 0.9957, 0.6592], ["Mg", 0.8195, 0.9332, 0.8821], ["O", 0.9688, 0.1371, 0.5186], ["O", 0.0353, 0.6793, 0.7108], ["Mg", 0.8639, 0.1176, 0.5669], ["O", 0.8228, 0.7658, 0.8958], ["O", 0.0465, 0.8746, 0.5844], ["O", 0.7861, 0.5914, 0.7315], ["O", 0.1302, 0.4374, 0.5712], ["Mg", 0.2987, 0.6167, 0.6359], ["Hf", 0.3429, 0.902, 0.9105], ["Mg", 0.0415, 0.2923, 0.5342], ["O", 0.1872, 0.0236, 0.6565], ["O", 0.3313, 0.2919, 0.6512], ["Hf", 0.0227, 0.2731, 0.7597], ["O", 0.8742, 0.7679, 0.7971], ["O", 0.8211, 0.5805, 0.8491], ["O", 0.2836, 0.9095, 0.5868], ["Hf", 0.7313, 0.7307, 0.8344], ["O", 0.9554, 0.1055, 0.6204], ["O", 0.2984, 0.3823, 0.8473], ["O", 0.444, 0.1385, 0.5819]]}, "definitions": "The barrier for holes is the channel's valence edge less the insulator's, and that for electrons is the insulator's conduction edge less the channel's. By our own rule, the glass's valence edge passes over one filled level for every 20 anions, which in oxides usually puts it 0.2 to 0.7 eV under the highest, and with nitrogen can put it further. Its conduction edge passes over up to as many empty levels that are spread over fewer than ten atoms.", "run_times": ["r²SCAN and HSE06 on the channel's crystal in our DFT code (8 atoms): 279 s on 16 vCPUs (AMD EPYC).", "melt, quench and vibrations of the glass with PET-MAD, 6 runs (113 atoms): 3,678 to 3,972 s each on 4 vCPUs (AMD EPYC).", "r²SCAN relaxation of the glass in our DFT code, 6 runs (113 atoms): 161 to 482 s each on 16 vCPUs (AMD EPYC, Intel Xeon).", "levels of the glass in our DFT code, once with HSE06 and twice with dielectric-dependent PBE0, 6 runs (113 atoms): 420 to 601 s each on 16 vCPUs (AMD EPYC).", "melt and quench of the insulator on the channel with PET-MAD, 10 runs (256 atoms): 572 to 1,459 s each on 16 vCPUs (AMD EPYC, Intel Xeon).", "r²SCAN relaxation of the stack in our DFT code, 10 runs (256 atoms): 349 to 1,620 s each on 16 vCPUs (AMD EPYC)."]}